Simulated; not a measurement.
{"formula": "Sr2PdCu2", "space_group": "C2/c", "property": "orbital make-up of the electronic states", "method": {"name": "r²SCAN, with Löwdin's projections of the states", "program": "our DFT code", "known_error": "In our tests on 61 crystals, our DFT code and VASP agreed within 0.05 eV on a centre and 1 point on a share nine times in ten, but another choice of orbitals often changes a share by 10 to 60% of itself, and typically moves a centre by 0.1 eV, or by 0.3 for an early metal's d and 0.7 for a metal's p."}, "notes": ["Our DFT code projects the states on free atoms' orbitals, made orthogonal by Löwdin's method, and our own script averages over energy, so counts and shares are approximate.", "A shell's centre is the mean energy of the middle 80% of its filled states, over all its element's atoms, and its marks are the means around their 10% and 90% points. Its count includes its share of the bonds, so a formally empty shell has one too.", "Energies are from the Fermi level, and states are counted down to −12 eV. A shell may have gaps between its marks, so its centre is a mean and needn't be a level. Weight in a distant band can pull a mark far out, and the centre too.", "Densities of states are of both spins, and are converged to about 5%, except beside narrow peaks and in dips. Those at the Fermi level are averaged over about 0.1 eV, so beside a steep edge they take in its tail.", "The empty d shell of Sr is projected on for the shares, and not for the counts.", "The d shell of Sr is wide enough to take in part of the neighbours' states, so its weight at the Fermi level can be too high."], "caution": "Some of these results are doubtful; see the notes after them.", "structure": {"cell": {"a": 9.302, "b": 5.796, "c": 8.675, "beta": 102.06}, "sites": [["Sr", "8f", 0.1547, 0.1236, 0.1551], ["Pd", "4e", 0, 0.6156, 0.25], ["Cu", "8f", 0.1227, 0.3768, 0.505]], "relaxed_in": "r²SCAN", "starting_structure": "a calculated one from the Alexandria database"}, "values": {"filled_shells": {"Pd 4d": {"electrons_per_atom": 9.6, "centre_eV": -2.86, "lower_mark_eV": -3.9, "upper_mark_eV": -1.8}, "Cu 3d": {"electrons_per_atom": 9.8, "centre_eV": -2.9, "lower_mark_eV": -3.6, "upper_mark_eV": -2.1}}, "states_at_the_fermi_level_per_eV_per_atom": 0.48, "mean_states_per_eV_per_atom_in_ranges_from_the_fermi_level": {"−1.5 to 0 eV": 0.4, "−0.3 to 0 eV": 0.44, "0 to 0.3 eV": 0.49, "0 to 1.5 eV": 0.57}, "shares_at_the_fermi_level_percent": {"Sr 4d": 44, "Pd 4d": 8, "Cu 3d": 7, "the rest": 40}, "states_at_the_fermi_level_per_eV_per_atom_of_its_element": {"Sr 4d": 0.53, "Pd 4d": 0.2, "Cu 3d": 0.085}}, "ground_state": {"method": "r²SCAN", "program": "our DFT code", "energy_above_hull_meV_per_atom": 90, "magnetic_order": "none"}, "notes_on_the_results": {"notes": ["Within 1.5 eV of the Fermi level the density of states, per eV and atom and averaged over about 0.1 eV, is highest (0.73) at +0.60 eV. Within 1.5 eV of the Fermi level it is lowest (0.29) at −0.75 eV.", "The rest of the states lies in shells that aren't named, such as most elements' outer s, or in no orbital, as between the atoms. At the Fermi level it is so large that the named shells are a poor description. Most metals' empty p shells aren't projected on, so their neighbours' counts and shares take in part of that weight."]}, "run_times": {"this_property": ["Our DFT code, r²SCAN single point with density of states, 2 runs (10 atoms, 245 k-points, 1,568-point k-mesh for the density of states): 55 to 71 s each on 16 vCPUs (Intel Xeon).", "Of these, the runs added for the analysis of the shells (methods run: r²SCAN) used 19 vCPU-minutes.", "Of these, the runs added for the analysis of the Fermi level (methods run: r²SCAN) used 15 vCPU-minutes.", "A calculation may also rest on runs that weren't added for it."]}}